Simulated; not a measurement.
{"material": "amorphous Ge₃₄Ti₃₄Ta₃₂ oxide", "family": "optical oxide films and glasses", "design": {"base": "Ta", "second": "Ge", "second_percent": 34, "third": "Ti", "third_percent": 34, "fourth": null, "fourth_percent": 0}, "nominal_atomic_percent": {"Ge": 10.76, "O": 68.35, "Ta": 10.13, "Ti": 10.76}, "method": "The learned potential PET-MAD-S 1.6 cooled 6 melts of about 100 atoms (starting temperature 3700 to 4500 K) at 81 to 98 K/ps, with its pressure corrected to DFT's, to 45% of their starting temperature, and then to 300 K in a few ps. r²SCAN+rVV10 then relaxed each glass's atoms and volume at 0 K. Springs kept the hot anions from pairing. So fast a quench leaves more disorder than a real glass has, and the composition may really crystallise or unmix. VASP then calculated the cells in r²SCAN+rVV10 at one k-point, without spin. A cell counts as relaxed if no force is over 0.15 eV/Å. A learned potential proposes how the ions follow a strain or a field, and directions in which it slides are pinned. That can leave one cell's modulus a fifth too high. The moduli are Voigt's averages, an upper bound. Neighbours are counted within 1.32 times the cation's usual distance to its three nearest anions, and their means are over the cations. The mean bond length averages each kind of bond's median. The formation energy is from the elements' crystals and molecules, whose runs had their own cutoff and k-meshes, with no correction. The electrons' responses are plain r²SCAN's. The spectrum is of independent electrons on a finer mesh, with the empty bands raised by HSE06's shift. Tauc's line is fitted where α is 30,000 to 200,000 per cm, and no gap is given where it ends well below the cells' lowest transitions. The index is at 633 nm, from ε∞ in a finite field, with that spectrum's dispersion.", "check_against_measurements": {"summary": "Against measurements on dense films and bulk glasses of oxides and oxynitrides, this method's mean error, and its root-mean-square error in a change, were: density 1% low and 5% (45 cases); Young's modulus 18% low and 21% (29 cases); index 1% high and 3% (34 cases); dielectric constant κ 3% low and 37% (76 cases); Tauc gap 13% low and 23% (31 cases, and 1 with no value). Over amorphous materials of all sorts, they were 1% high and 2% for 50 bond lengths, and 1% high and 13% for 53 coordination numbers. No formation energy or thermal conductivity was compared.", "properties": {"density": {"bar": "met", "least_change_taken_as_resolved": "12%"}, "Young's modulus": {"bar": "missed, with an error in a change of 21% (23% among films), against a bar of 11% and 64% for predicting no change", "least_change_taken_as_resolved": "26%"}, "refractive index": {"bar": "missed, with an error in a change of 4.1% among films, against a bar of 3.5% and 19% for predicting no change", "least_change_taken_as_resolved": "7%"}, "dielectric constant κ": {"bar": "missed, with an error in a change of 37% (45% among films), against a bar of 15% and 90% for predicting no change", "least_change_taken_as_resolved": "57%"}, "Tauc gap": {"bar": "missed, with an error in a change of 23%, against a bar of 9% and 39% for predicting no change", "least_change_taken_as_resolved": "26%"}, "mean bond length": {"bar": "missed, with an error in a change of 2.7% among films, against a bar of 2% and 22% for predicting no change", "least_change_taken_as_resolved": "4%"}, "mean coordination number": {"bar": "missed, with an error in a change of 13% (15% among films), against a bar of 10% and 69% for predicting no change", "least_change_taken_as_resolved": "17%"}}}, "density_g_per_cm3": {"mean": 5.063, "standard_error": 0.063, "cells": 6}, "youngs_modulus_gpa": {"mean": 77.267, "standard_error": 3.47, "cells": 5}, "refractive_index": {"mean": 2.0, "standard_error": 0.016, "cells": 4}, "static_dielectric_constant": {"mean": 14.18, "standard_error": 0.471, "cells": 4}, "tauc_gap_ev": {"mean": 4.465, "standard_error": 0.059, "cells": 4}, "mean_coordination": {"mean": 4.979, "standard_error": 0.029, "cells": 6}, "mean_bond_length_angstrom": {"mean": 1.877, "standard_error": 0.007, "cells": 6}, "formation_energy_ev_per_atom": {"mean": -2.667, "standard_error": 0.009, "cells": 6}, "reuss_lower_bound_on_youngs_modulus_gpa": 71.028, "neighbours": {"Ge": {"O": {"number": 4.185, "median_distance_angstrom": 1.757}}, "O": {"Ge": {"number": 0.663, "median_distance_angstrom": 1.757}, "Ta": {"number": 0.839, "median_distance_angstrom": 1.958}, "Ti": {"number": 0.805, "median_distance_angstrom": 1.89}}, "Ta": {"O": {"number": 5.733, "median_distance_angstrom": 1.958}}, "Ti": {"O": {"number": 5.077, "median_distance_angstrom": 1.89}}}, "spectrum": {"note": "Near and below the gap it includes the defect states that so fast a quench leaves.", "photon_energy_ev": [3.5, 4.0, 4.5, 5.0, 5.5, 6.0, 6.5, 7.0, 7.5], "epsilon_2": [0.0, 0.001, 0.034, 0.675, 2.332, 3.499, 4.019, 4.507, 4.503]}, "notes_on_the_results": {"remarks": ["Cell 6 gave no elastic constants. They came out unstable, which this method's noise can cause.", "HSE06's highest filled and lowest empty levels at Γ, which may be a defect's, lie 4.63, 4.34, 4.10, 4.45 eV apart in the cells. It puts the six levels on each side of the gap 1.22 eV further apart, on average, than r²SCAN does.", "Tauc's line is fitted to the cells' mean r²SCAN spectrum of independent electrons, raised by that much, where α is 30,000 to 200,000 cm⁻¹. α first reaches 10,000 cm⁻¹ at 4.65 eV and 100,000 cm⁻¹ at 5.15 eV.", "The cells' own indices are 2.001, 1.959, 2.000, 2.038, and those cells' mean density is 5.029 g/cm³."]}, "run_times": ["melt and quench on the learned potential PET-MAD-S 1.6 (with VASP's single points, to correct its pressure), 6 runs (98 to 101 atoms): 8,065 to 34,703 s each on 4 vCPUs (AMD EPYC, Intel Xeon).", "r²SCAN+rVV10 relaxation in VASP, 6 runs (98 to 101 atoms): 588 to 3,492 s each on 16 vCPUs (AMD EPYC, Intel Xeon).", "r²SCAN response to a field in VASP, 4 runs (101 atoms): 2,905 to 4,115 s each on 16 vCPUs (AMD EPYC).", "r²SCAN+rVV10 force constants in VASP, 4 runs (101 atoms): 1,153 to 1,475 s each on 16 vCPUs (AMD EPYC, Intel Xeon).", "r²SCAN+rVV10 elastic constants in VASP, 5 runs (98 to 101 atoms): 2,024 to 2,938 s each on 16 vCPUs (AMD EPYC, Intel Xeon).", "HSE06 levels in VASP, 4 runs (101 atoms): 378 to 484 s each on 16 vCPUs (AMD EPYC, Intel Xeon).", "r²SCAN optical spectrum in VASP, 4 runs (101 atoms): 697 to 969 s each on 16 vCPUs (AMD EPYC, Intel Xeon).", "r²SCAN response to a field in VASP (again, by damped steps, as the Born charges had missed their sum rule), 2 runs (101 atoms): 2,538 to 3,798 s each on 16 vCPUs (AMD EPYC, Intel Xeon).", "r²SCAN+rVV10 elastic constants in VASP, with no result: 1,837 s on 16 vCPUs (Intel Xeon)."]}